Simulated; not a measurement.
{"series": "Interstitials at interface 1, in a stack of amorphous Al₂O₃ between Mo(110) electrodes, by the element", "what_changes": "the element", "about": "These values are gathered from the members' own records, and the series may have further members that aren't given here. A pair of members is compared in the methods that have both. The methods disagree on it if two put it in opposite orders, each by more than any stated margin, and it's otherwise too close to tell if one is within that margin. Signs are counted likewise. A percentage is null where the mean size is within the margin. Agreement between methods doesn't show that they're right.", "quantities": [{"quantity": "the formation energy at the electrode's Fermi level, with atoms from their elements, in eV", "methods_and_checks": ["Plane-wave PAW DFT, with waves that fade out about a cutoff of 510 eV and end at 561, a shifted 2×2×1 k-mesh and 0.2 eV of Gaussian smearing, extrapolated to none. The meta-GGA r²SCAN relaxed all the atoms, and so did the screened hybrid HSE06 for a defect that was put over 3.5 Å into the oxide. The other values, with the meta-GGA LAK's and the GGA PBEsol's, are single points on r²SCAN's structures. Each functional's last run had a search for lower electronic states, and a free spin unless a note says otherwise. A hybrid gives the oxide the widest gap of these, and is the least suited to the metal. Against 10 measured barriers for electrons, in stacks with stoichiometric interfaces, HSE06 was 1.34 eV off on average (42% of their size), mostly too low. That failed our check, as it did no better between like cases than predicting no change. Against 8 measured barriers for electrons, in stacks with oxidised interfaces, HSE06 was 0.80 eV off on average (25% of their size), mostly too low. That failed our check, as it did no better between like cases than predicting no change. A defect's shift of the barrier had the measured sign in 9 of 9 cases in HSE06, as a median over sites, though 7 of those medians were under 0.1 eV. No formation energy or size of a shift was checked. The cell is neutral, so any charge on the defect comes from the electrodes, whose Fermi level sets it. Every value is for this cell's 8.9 × 10¹³ defects per cm², with no correction to a lone defect. Inside the oxide that density favours smaller charges, lowers a positive defect's levels and raises a negative one's. No value has vibrations or temperature. "], "members": [{"member": "B, 1.6 Å from the electrode's outer plane at interface 1", "note": "In r²SCAN the bonding also changed over 5 Å from the defect (O113–Al186), which is particular to this model, and the bands' shifts include that dipole. The barrier's shift is this form's, and not the defect's in general. In r²SCAN another form, in which no atom has left its site, is 0.15 eV higher, and at this cell's density shifts it by +0.24 eV instead of −0.16.", "HSE06": 0.07, "LAK": 0.21, "r²SCAN": -0.09, "PBEsol": -0.33}, {"member": "C, 1.3 Å from the electrode's outer plane at interface 1", "note": "In r²SCAN the bonding also changed over 5 Å from the defect (O126–Al228), which is particular to this model, and the bands' shifts include that dipole. The barrier's shift is this form's, and not the defect's in general. In r²SCAN another form, in which no atom has left its site, is 0.36 eV higher, and at this cell's density shifts it by +0.05 eV instead of −0.24.", "HSE06": 0.16, "LAK": 0.49, "r²SCAN": 0.09, "PBEsol": -0.01}, {"member": "Cl, 2.6 Å from the electrode's outer plane at interface 1", "HSE06": -1.53, "LAK": -1.57, "r²SCAN": -1.79, "PBEsol": -1.85}, {"member": "H, 1.3 Å from the electrode's outer plane at interface 1", "HSE06": -0.66, "LAK": -0.57, "r²SCAN": -0.6, "PBEsol": -0.71}, {"member": "N, 1.3 Å from the electrode's outer plane at interface 1", "HSE06": -1.52, "LAK": -1.45, "r²SCAN": -1.74, "PBEsol": -1.8}, {"member": "O, 2.1 Å from the electrode's outer plane at interface 1", "HSE06": -4.15, "LAK": -4.39, "r²SCAN": -4.52, "PBEsol": -4.21}], "agreement": {"margin": 0.05, "all methods": {"on_each_member's_sign": {"agree": 4, "disagree": 1, "too_close_to_tell": 1}, "on_each_pair's_order": {"agree": 14, "disagree": 0, "too_close_to_tell": 1}}, "LAK against HSE06": {"on_each_member's_sign": {"agree": 6, "disagree": 0}, "on_each_pair's_order": {"agree": 14, "disagree": 0, "too_close_to_tell": 1}, "mean_difference": 0.0583, "mean_absolute_difference_as_percent_of_the_mean_size": 11.2, "mean_absolute_difference_in_changes_between_members_as_percent_of_their_mean_size": 12.5}, "r²SCAN against HSE06": {"on_each_member's_sign": {"agree": 5, "disagree": 1}, "on_each_pair's_order": {"agree": 14, "disagree": 0, "too_close_to_tell": 1}, "mean_difference": -0.17, "mean_absolute_difference_as_percent_of_the_mean_size": 14.1, "mean_absolute_difference_in_changes_between_members_as_percent_of_their_mean_size": 10.2}, "PBEsol against HSE06": {"on_each_member's_sign": {"agree": 4, "disagree": 1, "too_close_to_tell": 1}, "on_each_pair's_order": {"agree": 14, "disagree": 0, "too_close_to_tell": 1}, "mean_difference": -0.213, "mean_absolute_difference_as_percent_of_the_mean_size": 15.8, "mean_absolute_difference_in_changes_between_members_as_percent_of_their_mean_size": 9.7}}}, {"quantity": "the shift of the electron barrier at the nearer interface, in eV", "methods_and_checks": ["Plane-wave PAW DFT, with waves that fade out about a cutoff of 510 eV and end at 561, a shifted 2×2×1 k-mesh and 0.2 eV of Gaussian smearing, extrapolated to none. The meta-GGA r²SCAN relaxed all the atoms, and so did the screened hybrid HSE06 for a defect that was put over 3.5 Å into the oxide. The other values, with the meta-GGA LAK's and the GGA PBEsol's, are single points on r²SCAN's structures. Each functional's last run had a search for lower electronic states, and a free spin unless a note says otherwise. A hybrid gives the oxide the widest gap of these, and is the least suited to the metal. Against 10 measured barriers for electrons, in stacks with stoichiometric interfaces, HSE06 was 1.34 eV off on average (42% of their size), mostly too low. That failed our check, as it did no better between like cases than predicting no change. Against 8 measured barriers for electrons, in stacks with oxidised interfaces, HSE06 was 0.80 eV off on average (25% of their size), mostly too low. That failed our check, as it did no better between like cases than predicting no change. A defect's shift of the barrier had the measured sign in 9 of 9 cases in HSE06, as a median over sites, though 7 of those medians were under 0.1 eV. No formation energy or size of a shift was checked. The cell is neutral, so any charge on the defect comes from the electrodes, whose Fermi level sets it. Every value is for this cell's 8.9 × 10¹³ defects per cm², with no correction to a lone defect. Inside the oxide that density favours smaller charges, lowers a positive defect's levels and raises a negative one's. No value has vibrations or temperature. "], "members": [{"member": "B, 1.6 Å from the electrode's outer plane at interface 1", "note": "In r²SCAN the bonding also changed over 5 Å from the defect (O113–Al186), which is particular to this model, and the bands' shifts include that dipole. The barrier's shift is this form's, and not the defect's in general. In r²SCAN another form, in which no atom has left its site, is 0.15 eV higher, and at this cell's density shifts it by +0.24 eV instead of −0.16.", "HSE06": -0.15, "LAK": -0.16, "r²SCAN": -0.16, "PBEsol": -0.15}, {"member": "C, 1.3 Å from the electrode's outer plane at interface 1", "note": "In r²SCAN the bonding also changed over 5 Å from the defect (O126–Al228), which is particular to this model, and the bands' shifts include that dipole. The barrier's shift is this form's, and not the defect's in general. In r²SCAN another form, in which no atom has left its site, is 0.36 eV higher, and at this cell's density shifts it by +0.05 eV instead of −0.24.", "HSE06": -0.24, "LAK": -0.25, "r²SCAN": -0.24, "PBEsol": -0.22}, {"member": "Cl, 2.6 Å from the electrode's outer plane at interface 1", "HSE06": 0.21, "LAK": 0.21, "r²SCAN": 0.2, "PBEsol": 0.17}, {"member": "H, 1.3 Å from the electrode's outer plane at interface 1", "HSE06": 0.0, "LAK": 0.01, "r²SCAN": 0.01, "PBEsol": 0.0}, {"member": "N, 1.3 Å from the electrode's outer plane at interface 1", "HSE06": -0.08, "LAK": -0.08, "r²SCAN": -0.08, "PBEsol": -0.07}, {"member": "O, 2.1 Å from the electrode's outer plane at interface 1", "HSE06": -0.06, "LAK": -0.06, "r²SCAN": -0.05, "PBEsol": -0.05}], "agreement": {"margin": 0.02, "all methods": {"on_each_member's_sign": {"agree": 5, "disagree": 0, "too_close_to_tell": 1}, "on_each_pair's_order": {"agree": 14, "disagree": 0, "too_close_to_tell": 1}}, "LAK against HSE06": {"on_each_member's_sign": {"agree": 5, "disagree": 0, "too_close_to_tell": 1}, "on_each_pair's_order": {"agree": 14, "disagree": 0, "too_close_to_tell": 1}, "mean_difference": -0.00167, "mean_absolute_difference_as_percent_of_the_mean_size": 4.1, "mean_absolute_difference_in_changes_between_members_as_percent_of_their_mean_size": 4.8}, "r²SCAN against HSE06": {"on_each_member's_sign": {"agree": 5, "disagree": 0, "too_close_to_tell": 1}, "on_each_pair's_order": {"agree": 14, "disagree": 0, "too_close_to_tell": 1}, "mean_difference": 0.0, "mean_absolute_difference_as_percent_of_the_mean_size": 5.4, "mean_absolute_difference_in_changes_between_members_as_percent_of_their_mean_size": 5.9}, "PBEsol against HSE06": {"on_each_member's_sign": {"agree": 5, "disagree": 0, "too_close_to_tell": 1}, "on_each_pair's_order": {"agree": 14, "disagree": 0, "too_close_to_tell": 1}, "mean_difference": 0.0, "mean_absolute_difference_as_percent_of_the_mean_size": 10.8, "mean_absolute_difference_in_changes_between_members_as_percent_of_their_mean_size": 12.5}}}]}